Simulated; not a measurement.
{"formula": "NaTlInCl6", "space_group": "P-31c", "property": "orbital make-up of the electronic states", "method": {"name": "r²SCAN+rVV10, with Löwdin's projections of the states", "program": "our DFT code", "known_error": "In our tests on 61 crystals, our DFT code and VASP agreed within 0.05 eV on a centre and 1 point on a share nine times in ten, but another choice of orbitals often changes a share by 10 to 60% of itself, and typically moves a centre by 0.1 eV, or by 0.3 for an early metal's d and 0.7 for a metal's p."}, "notes": ["Our DFT code projects the states on free atoms' orbitals, made orthogonal by Löwdin's method, and our own script averages over energy, so counts and shares are approximate.", "A shell's centre is the mean energy of the middle 80% of its filled states, over all its element's atoms, and its marks are the means around their 10% and 90% points. Its count includes its share of the bonds, so a formally empty shell has one too.", "Energies are from the valence-band top, and states are counted down to −17 eV. A shell may have gaps between its marks, so its centre is a mean and needn't be a level. Weight in a distant band can pull a mark far out, and the centre too.", "The shares of the highest filled and the lowest empty state are means over any states that are degenerate with them. Those within 0.3 eV can differ, since a flatter band nearby can outweigh that state.", "The rest of the states lies in shells that aren't named, such as most elements' outer s, or in no orbital, as between the atoms. Most metals' empty p shells aren't projected on, so their neighbours' counts and shares take in part of that weight.", "These states are calculated without spin–orbit coupling, which would split In 5p and Tl 6p.", "The remaining notes are on the crystal's structure and ground state.", "r²SCAN+rVV10 can choose the wrong magnetic order, or give one to a crystal that really has none."], "caution": "The crystal's structure or ground state is in some doubt; see the notes after the results.", "values": {"filled_shells": {"Tl 6s": {"electrons_per_atom": 1.5, "centre_eV": -4.4, "lower_mark_eV": -7.0, "upper_mark_eV": 0.0}, "Tl 6p": {"electrons_per_atom": 1.0, "centre_eV": null, "lower_mark_eV": null, "upper_mark_eV": -2.6}, "In 5s": {"electrons_per_atom": 0.8, "centre_eV": -7.34, "lower_mark_eV": -15.6, "upper_mark_eV": -5.7}, "In 5p": {"electrons_per_atom": 1.4, "centre_eV": null, "lower_mark_eV": null, "upper_mark_eV": -3.6}, "Cl 3p": {"electrons_per_atom": 5.4, "centre_eV": -2.77, "lower_mark_eV": -4.7, "upper_mark_eV": -1.8}}, "shares_within_0.3_eV_of_the_valence_band_top_percent": {"Cl 3p": 56, "Tl 6s": 41, "the rest": 3}, "shares_within_0.3_eV_of_the_conduction_band_bottom_percent": {"Cl 3p": 52, "Tl 6s": 44, "the rest": 3}, "shares_of_the_highest_filled_state_percent": {"Cl 3p": 56, "Tl 6s": 41, "the rest": 2}, "shares_of_the_lowest_empty_state_percent": {"Cl 3p": 49, "Tl 6s": 43, "In 5s": 1, "the rest": 6}}, "structure": {"cell": {"a": 6.833, "c": 11.849}, "sites": [["Na", "2b", 0, 0, 0], ["Tl", "2c", "1/3", "2/3", 0.25], ["In", "2d", "2/3", "1/3", 0.25], ["Cl", "12i", 0.0334, 0.3644, 0.6256]], "relaxed_in": "r²SCAN+rVV10", "starting_structure": "a calculated one from the Alexandria database"}, "ground_state": {"method": "r²SCAN+rVV10", "program": "our DFT code", "energy_above_hull_meV_per_atom": 75, "magnetic_order": "antiferromagnetic", "kind_of_order_is_decided_in_this_method": false}, "notes_on_the_results": {"notes": ["Part of Tl 6p lies far down, among the s bands, which pull its lower mark down to −15.5 eV, and can pull its centre too, which comes out at −6.60 eV, so neither is given as a value.", "Part of In 5p lies far down, among the s bands, which pull its lower mark down to −15.3 eV, and can pull its centre too, which comes out at −8.46 eV, so neither is given as a value.", "The remaining notes are on the crystal's structure and ground state.", "The magnetic order is undecided, since the lowest states are too close to rank with confidence.", "The gap depends on the order: in r²SCAN+rVV10 and on the same k-points, another state, with a net moment of 1.0 μB per formula unit, has a gap that is 0.15 eV narrower.", "In r²SCAN+rVV10, a gap as narrow as this crystal's is often half the real one, or less.", "By the formula's charges, its Tl has a partly filled s shell, so in the real crystal those ions may split into two valences, and have no moments. In our tests the lowest forms of BaBiO₃, SrBiO₃ and BiO₂ had two Bi sites and no moments."]}, "run_times": {"this_property": ["Our DFT code, r²SCAN+rVV10 single point with density of states (18 atoms, 75 k-points, 500-point k-mesh for the density of states, spin-polarised): 5.5 min on 16 vCPUs (Intel Xeon)."]}}